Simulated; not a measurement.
{"formula": "Sr2CoIr2", "space_group": "Immm", "property": "altermagnetism and spin splitting", "method": {"name": "r²SCAN", "program": "dft", "known_error": "Its classing of a given order agreed with a second analysis for all 137 antiferromagnets in our tests, so it is as sure as the calculated order and structure."}, "notes": ["The values leave out spin–orbit coupling.", "The remaining notes are on the crystal's structure and ground state.", "r²SCAN puts the magnetic metals Cr, Fe and Co too low in energy beside many of their compounds, so one that has been made can seem unstable, most of all where that element is among its competing phases.", "r²SCAN can give a metal moments that are too large, or that the real one lacks, and can choose the wrong order."], "structure": {"cell": {"a": 4.358, "b": 5.183, "c": 9.811}, "sites": [["Sr", "4i", 0, 0, 0.3053], ["Co", "2b", 0, 0.5, 0.5], ["Ir", "4g", 0, 0.2582, 0]], "relaxed_in": "r²SCAN", "starting_structure": "a calculated one from the Alexandria database"}, "values": {"is_altermagnet": false, "largest_spin_moment_within_a_sphere_μB": 1.95}, "ground_state": {"method": "r²SCAN", "program": "dft", "energy_above_hull_meV_per_atom": 77, "magnetic_order": "antiferromagnetic"}, "notes_on_the_results": {"notes": ["In the calculated order, spins are opposed in all of the Co–Co pairs at 4.36 Å and in all at 5.18 Å. The real crystal's pattern can be another.", "It isn't an altermagnet, since a translation takes one spin's atoms to the other's, which makes the two spins' bands the same at every k-point. None of the orders that were searched is one."]}}